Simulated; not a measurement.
{"formula": "BaSiF6", "space_group": "R-3m", "property": "point defect", "of": {"defect": "Cr on Si's site"}, "method": {"name": "r²SCAN supercell at one k-point, searched from several starting structures in PBEsol, relaxed in VASP, given its energies by single points in our DFT code, corrected for its size, and set against HSE06's band edges", "program": "VASP 6.6.1 for the supercells' structures, with our DFT code for their energies, our DFT code for the band edges and the permittivity, and pydefect 0.10.1 for the correction", "known_error": "Twenty-nine levels of Ti to Cu, nearly all in tetrahedral semiconductors, were 0.2 eV from measured ones on average, but both in gaps of over 3.5 eV were 0.8 too high; formation energies were 0.5 eV off for Schottky and Frenkel pairs, nearly all in halides, and a like calculation of neutral oxygen vacancies was 0.8 eV off. All those tests but the oxygen vacancies' had VASP's energies for the supercells, and not our DFT code's. The cells weren't relaxed again in our DFT code, which would usually change the energies only slightly. A capture's relaxation and emission peak are more sensitive to that."}, "notes": ["Charges from +2 to −4 were calculated, in a supercell of 64 atoms whose images lie 9.5 Å apart. There, at one mean-value k-point, away from Γ, VASP relaxed 39 defect structures with PBEsol, and then, with r²SCAN, the best at each charge that the defect held. A relaxation stops, often at its first step in the second functional, once it is predicted to gain under 4 meV more in the first or 8 meV in the second, and that gain is counted. One that runs out of steps may have up to 50 meV left. The size correction (after Kumagai and Oba) uses a static permittivity of 7.1 to 7.4 by axis.", "The remaining notes are on the crystal's structure and ground state.", "The gap of a halide in r²SCAN is typically 25 to 35% too narrow, by our tests."], "caution": "Some of these results are doubtful; see the notes after them.", "values": {"host_band_gap_eV": 10.16, "stable_charges": [2, 1, 0, -1, -2], "transition_levels": [{"charges": "+2/+1", "above_valence_band_eV": 0.26, "below_conduction_band_eV": 9.9}, {"charges": "+1/0", "above_valence_band_eV": 1.8, "below_conduction_band_eV": 8.36}, {"charges": "0/-1", "above_valence_band_eV": 3.92, "below_conduction_band_eV": 6.25}, {"charges": "-1/-2", "above_valence_band_eV": 8.75, "below_conduction_band_eV": 1.42}], "formation_energy_with_fermi_level_at_valence_band_top_eV": {"+2": -2.02, "+1": -1.76, "0": 0.04, "-1": 3.96, "-2": 12.71, "-3": 23.46}, "formation_energy_with_fermi_level_in_mid_gap_eV": -1.12, "growth_for_these_energies": {"favours_the_defect": "most", "chemical_potentials_from_elements_at_0_K_eV": {"Cr": -7.32, "Si": -10.84}, "in_equilibrium_with": ["solid BaCrF₆ from the Materials Project"]}, "unpaired_electrons": {"+2": null, "+1": 1, "0": 2, "-1": 3, "-2": 4}, "capture_of_a_carrier": {"charge_before": 0, "captures": "electron", "zero_phonon_line_eV": 6.25, "relaxation_energy_eV": 1.38, "mean_phonon_energy_meV": 66, "huang_rhys_factor": 20.9, "classical_barrier_to_nonradiative_capture_eV": 4.28, "emission_peak_if_radiative_eV": 4.87, "emission_width_at_300_K_eV": 0.77}}, "structure": {"cell": {"a": 7.199, "c": 6.981}, "sites": [["Ba", "3a", 0, 0, 0], ["Si", "3b", 0, 0, 0.5], ["F", "18h", 0.1099, 0.8901, 0.643]], "relaxed_in": "r²SCAN", "starting_structure": "a measured one from the Crystallography Open Database"}, "ground_state": {"method": "r²SCAN", "program": "our DFT code", "energy_above_hull_meV_per_atom": 0, "magnetic_order": "none"}, "notes_on_the_results": {"notes": ["Aligned by the mean electrostatic potential, HSE06's valence-band top lies 1.15 eV below r²SCAN's, and its conduction-band bottom 0.25 eV above r²SCAN's, whose gap is 8.77 eV with the supercell's settings. Unless it is said below, a deep level stays put while those edges move, so its depth changes by that edge's shift.", "The formation energies and levels are from single points in our DFT code with r²SCAN, at the same k-point, on the structures that VASP relaxed: the perfect cell's and the defect's at charges of +2, +1, 0, −1, −2 and −3. The elements' energies are our DFT code's too, as the chemical potentials are. The structures, the spins, the orbitals that decide which states count and the relaxation that follows a capture are VASP's. So are r²SCAN's own gap and band edges above, and the energy by which the perfect crystal traps a carrier, which therefore compares only roughly with the energies here. Any other structure's energy is VASP's, plus the two codes' difference at the nearest of those charges.", "At a charge of +2, it has 6 F at 1.74 Å, where Si had 6 F at 1.69 Å. At a charge of +1, with one unpaired electron and 94% of the atoms' spin on one Cr, it has 6 F at 1.76 Å, where Si had 6 F at 1.69 Å. At a charge of 0, with two unpaired electrons and 97% of the atoms' spin on one Cr, it has 6 F at 1.83 Å, where Si had 6 F at 1.69 Å. At a charge of −1, with three unpaired electrons and 97% of the atoms' spin on one Cr, it has 6 F at 1.91 Å, where Si had 6 F at 1.69 Å. At a charge of −2, with four unpaired electrons and 97% of the atoms' spin on one Cr, it has 6 F at 1.97 to 2.14 Å, where Si had 6 F at 1.69 Å.", "At a charge of 0 the defect can capture an electron from the conduction-band bottom, which frees 6.25 eV. The atoms then move, by 2.1 amu^½ Å in mass-weighted distance, and give 1.38 eV to phonons, so the emission peaks at 4.87 eV. Of that relaxation, 0.67 eV is the correction for the cell's size, mostly for the ions' polarisation beyond it. The motion and its forces are only those within the cell. By the forces that set off that motion, the phonons' mean energy is 66 meV, and so the Huang–Rhys factor is 21. That makes the band 0.71 eV wide at half its height in the cold, and 0.77 eV at 300 K. The two states' parabolas cross 4.3 eV up, which is the classical barrier to capture without light. Any error in HSE06's gap passes into these energies. Stiff modes rule the phonons' mean energy, so the Huang–Rhys factor is a lower bound. This isn't the light of a transition within Cr's own d or f shells, which wasn't calculated. The electron is taken from its band's edge, though by this method it first traps itself in this crystal, by 0.97 eV, which would lower the zero-phonon line by as much. In our tests in GaN, this method's emission peaks were 0.15 to 0.9 eV too low.", "At a charge of +2, 0, −2 and −4 at least one starting structure didn't settle, or rearranged the whole cell, and is left out. Where Cr has a partly filled d or f shell, its levels are less sure, since r²SCAN misplaces such a shell. At a charge of +2 a state with two unpaired electrons lay lowest in PBEsol, but had some of its charge in a band. So the one that was kept, with no unpaired electrons, may be an excited state, and that charge more stable than it seems. That near the valence-band top, and at so high a charge, (+2/+1) may not lie in the gap at all, given the error of the correction for the cell's size.", "F₂ is taken as no richer than at 1000 K and 1 bar, and all else is at 0 K. With the Fermi level less than 1.76 eV above the valence-band top, or less than 6.20 eV below the conduction-band bottom, its energy is below zero, so it would form until it had pushed the Fermi level back.", "The size correction reaches 2.5 eV, so the energy at a charge of −3 is less sure. The level (+2/+1) lies inside r²SCAN's own valence band, and would leave the gap if it moved with that edge to HSE06's. By this method, the last hole at a charge of +2 is bound hardly more deeply, if at all, than one that traps itself in the perfect crystal, which gains 1.35 eV with its self-interaction avoided. So it may belong or pass to the host, and that charge may not be stable. Only the nearest neighbours are listed, so longer bonds may be left out. HSE06 often makes so wide a gap too narrow, by a few tenths of an eV or, in the widest, by over 2 eV, so levels may lie further from one edge or both than is given, and one just inside the true gap may be missed. The edges' error also passes into the formation energies of charged states, and of those with a shallow or localised carrier."]}, "run_times": {"this_property": ["Our DFT code, r²SCAN single point, 8 runs: from 5 s (8 atoms, 100 k-points) to 76 s (64 atoms, 1 k-point, spin-polarised, charged cell) on 4 vCPUs, summing to 5.8 min.", "Our DFT code, HSE06 single point (8 atoms, 54 k-points): 10 s on 16 vCPUs (AMD EPYC).", "Our DFT code, r²SCAN single point with band energies (8 atoms, 160 k-points, bands at 4 k-points): 6 s on 4 vCPUs (AMD EPYC).", "Our DFT code, r²SCAN DFPT Γ-point phonons, permittivity and Born charges with their ground state (8 atoms, 100 k-points, further k-points of its own for the field's response): 11 s on 16 vCPUs (AMD EPYC).", "pydefect, finite-size charge corrections, 39 runs: 2 to 3 s each on 4 vCPUs (AMD EPYC), summing to 1.7 min.", "Its runs, timed or not, include those on the perfect crystal, and any on an element, but not those behind its hull of competing phases."]}}